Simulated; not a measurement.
{"formula": "Cu3AsS4", "space_group": "I-42m", "property": "point defect", "of": {"defect": "S vacancy"}, "method": {"name": "HSE06 supercell at one k-point, with the atoms held where r²SCAN left them after a search in PBEsol, and corrected for its size", "program": "VASP 6.6.1, with our DFT code for the band gap and the permittivities, and pydefect 0.10.1 for the correction", "known_error": "Seven anion vacancies' levels were 0.5 eV from measured ones on average; those tests had no host whose gap r²SCAN closes."}, "notes": ["VASP then ran HSE06 on one of the defect's structures and on the perfect cell, with the atoms held. Those are the states that were stable in r²SCAN or might become so, and the hybrid hasn't tested any other charge. The valence-band top is the perfect cell's highest level, moved by r²SCAN's step from its k-point to the true top, and the gap of 0.7 eV is HSE06's by our DFT code.", "The remaining notes are on the crystal's structure and ground state.", "r²SCAN puts Cu's and Ag's filled d levels too high, so such a compound's gap is typically 0.6 to 1.1 eV too narrow, and can close."], "caution": "Some of these results are doubtful; see the notes after them.", "values": {"host_band_gap_eV": 0.73, "stable_charges": [0], "further_charges_may_be_stable": true, "transition_levels": []}, "structure": {"cell": {"a": 5.259, "c": 10.481}, "sites": [["Cu", "2a", 0, 0, 0], ["Cu", "4d", 0, 0.5, 0.25], ["As", "2b", 0, 0, 0.5], ["S", "8i", 0.2531, 0.2531, 0.1258]], "relaxed_in": "r²SCAN", "starting_structure": "a calculated one from the Materials Cloud three-dimensional crystals database, as copied in the data set Massive Atomic Diversity"}, "ground_state": {"method": "r²SCAN", "program": "our DFT code", "energy_above_hull_meV_per_atom": 22, "magnetic_order": "none"}, "notes_on_the_results": {"notes": ["Charges from +2 to 0 were calculated, in a supercell of 48 atoms whose images lie 9.8 Å apart. There, at one mean-value k-point, away from Γ, VASP relaxed six defect structures with PBEsol, and then, with r²SCAN, the best at each charge that the defect held. A relaxation stops, often at its first step in the second functional, once it is predicted to gain under 4 meV more in the first or 8 meV in the second, and that gain is counted. One that runs out of steps may have up to 50 meV left. The size correction (after Kumagai and Oba) uses a static permittivity of 15.9 to 16.4 by axis, from our DFT code's perturbation theory with r²SCAN. That functional gives this crystal next to no gap, so the permittivity is a rough one, from a coarse k-mesh that avoids the points of high symmetry.", "The defect is neutral at every Fermi level, with no level found in the gap. No positive state was found to be stable in the gap. No negative state was found to be stable in the gap.", "Counting from the valence-band top, the study from r²SCAN's energies, in the same gap, has no level in the gap.", "At a charge of 0, its nearest As (at first 2.26 Å away) moves about 0.25 Å inwards, and its 3 nearest Cu (at first 2.27 to 2.30 Å away) move about 0.6 Å outwards.", "No run was made at a negative charge, since the search stops where PBEsol shows no level of the defect's own for more electrons, so such a state isn't ruled out.", "In r²SCAN the crystal's bands meet or nearly do, so its step to the valence-band top is rough."]}, "run_times": {"this_property": ["Our DFT code, r²SCAN single point, 2 runs (8 atoms): 7 s (75 k-points) and 11 s (245 k-points) on 4 vCPUs (AMD EPYC).", "Our DFT code, r²SCAN single point with band energies, 3 runs (8 atoms, 147 k-points): from 12 s (bands at 4 k-points) to 22 s (bands at 90 k-points) on 4 vCPUs (AMD EPYC), summing to 47 s.", "Our DFT code, r²SCAN single point with band energies (8 atoms, 147 k-points, bands at 463 k-points): 17 s on 16 vCPUs (AMD EPYC).", "Our DFT code, HSE06 single point with band energies, 2 runs (8 atoms, 5×5×5 k-mesh): 54 s (bands at 3 k-points) and 58 s (bands at 4 k-points) on 16 vCPUs (AMD EPYC).", "Our DFT code, HSE06 single point (8 atoms, 5×5×5 k-mesh): 28 s on 16 vCPUs (AMD EPYC).", "Our DFT code, r²SCAN DFPT permittivity and Born charges with their ground state (8 atoms, 75 k-points): 3.4 min on 4 vCPUs (AMD EPYC).", "Our DFT code, r²SCAN DFPT Γ-point phonons with their ground state (8 atoms, 75 k-points): 24 min on 4 vCPUs (AMD EPYC).", "pydefect, finite-size charge corrections, 3 runs: 2 to 3 s each on 4 vCPUs (AMD EPYC), summing to 8 s.", "Its runs, timed or not, include those on the perfect crystal, and the semilocal search for the defect's structures."]}}